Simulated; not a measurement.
{"formula": "Mg6Ag5In", "space_group": "Immm", "property": "orbital make-up of the electronic states", "method": {"name": "r²SCAN, with Löwdin's projections of the states", "program": "our DFT code", "known_error": "In our tests on 61 crystals, our DFT code and VASP agreed within 0.05 eV on a centre and 1 point on a share nine times in ten, but another choice of orbitals often changes a share by 10 to 60% of itself, and typically moves a centre by 0.1 eV, or by 0.3 for an early metal's d and 0.7 for a metal's p."}, "notes": ["Our DFT code projects the states on free atoms' orbitals, made orthogonal by Löwdin's method, and our own script averages over energy, so counts and shares are approximate.", "A shell's centre is the mean energy of the middle 80% of its filled states, over all its element's atoms, and its marks are the means around their 10% and 90% points. Its count includes its share of the bonds, so a formally empty shell has one too.", "Energies are from the Fermi level, and states are counted down to −12 eV, or −17 for In 5s and In 5p. A shell may have gaps between its marks, so its centre is a mean and needn't be a level. Weight in a distant band can pull a mark far out, and the centre too.", "Densities of states are of both spins, and are converged to about 5%, except beside narrow peaks and in dips. Those at the Fermi level are averaged over about 0.1 eV, so beside a steep edge they take in its tail.", "These states are calculated without spin–orbit coupling, which would split In 5p."], "caution": "Some of these results are doubtful; see the notes after them.", "structure": {"cell": {"a": 4.686, "b": 6.782, "c": 14.1}, "sites": [["Mg", "4g", 0, 0.2353, 0], ["Mg", "8l", 0, 0.2572, 0.3281], ["Ag", "2b", 0, 0.5, 0.5], ["Ag", "4i", 0, 0, 0.1668], ["Ag", "4j", 0.5, 0, 0.3376], ["In", "2c", 0.5, 0.5, 0]], "relaxed_in": "r²SCAN", "starting_structure": "a calculated one from the Alexandria database"}, "values": {"filled_shells": {"Ag 4d": {"electrons_per_atom": 9.9, "centre_eV": -5.44, "lower_mark_eV": -6.0, "upper_mark_eV": -4.8}, "In 5s": {"electrons_per_atom": 1.6, "centre_eV": -5.92, "lower_mark_eV": -8.2, "upper_mark_eV": -1.9}, "In 5p": {"electrons_per_atom": 3.6, "centre_eV": -2.81, "lower_mark_eV": -6.0, "upper_mark_eV": -0.6}}, "states_at_the_fermi_level_per_eV_per_atom": 0.25, "mean_states_per_eV_per_atom_in_ranges_from_the_fermi_level": {"−1.5 to 0 eV": 0.29, "−0.3 to 0 eV": 0.26, "0 to 0.3 eV": 0.26, "0 to 1.5 eV": 0.26}, "shares_at_the_fermi_level_percent": {"In 5p": 15, "Ag 4d": 4, "In 5s": 2, "the rest": 78}, "states_at_the_fermi_level_per_eV_per_atom_of_its_element": {"Ag 4d": 0.024, "In 5s": 0.073, "In 5p": 0.45}}, "ground_state": {"method": "r²SCAN", "program": "our DFT code", "energy_above_hull_meV_per_atom": 4, "magnetic_order": "none"}, "notes_on_the_results": {"notes": ["Within 1.5 eV of the Fermi level the density of states, per eV and atom and averaged over about 0.1 eV, is highest (0.33) at −1.20 eV. Within 1.5 eV of the Fermi level it is lowest (0.24) at +0.80 eV.", "The rest of the states lies in shells that aren't named, such as most elements' outer s, or in no orbital, as between the atoms. At the Fermi level it is so large that the named shells are a poor description. Most metals' empty p shells aren't projected on, so their neighbours' counts and shares take in part of that weight."]}, "run_times": {"this_property": ["Our DFT code, r²SCAN single point with density of states (12 atoms, 8×8×8 k-mesh, 15×15×15 k-mesh for the density of states): 49 s on 16 vCPUs (AMD EPYC)."]}}